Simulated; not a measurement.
{"formula": "Al2CrF9", "space_group": "P-3m1", "property": "band gap and magnetic moments under pressure", "method": {"name": "r²SCAN+U (U = 1 eV on Cr), from cells of slightly less and more volume with the shape and atoms relaxed, at 0 K", "program": "dft", "known_error": "In our tests of r²SCAN on nine mostly stiff crystals without moments, the gap's dE/d ln V was on average 1.0 eV from the measured one and its dE/dP 7 meV per GPa, though a soft crystal's error per GPa can be many times that, and those tests say nothing of a magnet's slopes."}, "notes": ["The remaining notes are on the crystal's structure and ground state.", "In our tests on five chlorides and bromides, the gap in r²SCAN with a U was up to 1.5 eV too narrow. We have tested no fluoride, whose gap may be several eV too narrow.", "r²SCAN+U can choose the wrong magnetic order, or give one to a crystal that really has none."], "values": {"gap_slope_with_pressure_meV_per_GPa": 25.5, "gap_slope_with_log_volume_eV": -3.35, "least_direct_gap_slope_with_log_volume_eV": -3.35, "log_moment_slope_with_log_volume": 0.05, "hydrostatic_bulk_modulus_GPa": 132}, "structure": {"cell": {"a": 5.18, "c": 6.367}, "sites": [["Al", "2d", "1/3", "2/3", 0.3407], ["Cr", "1a", 0, 0, 0], ["F", "3f", 0.5, 0, 0.5], ["F", "6i", 0.1711, 0.8289, 0.1753]], "relaxed_in": "r²SCAN+U (U = 1 eV on Cr)", "starting_structure": "a calculated one, made by putting other elements into a structure from the Materials Project or the Crystallography Open Database and relaxing it with the learned potential PET-OMat"}, "ground_state": {"method": "r²SCAN+U", "program": "dft", "energy_above_hull_meV_per_atom": 25, "band_gap_eV": 3.97, "magnetic_order": "antiferromagnetic"}, "notes_on_the_results": {"notes": ["With 2% less and more volume (steps of 0.02 in ln V), and the shape and atoms relaxed, in the same magnetic order, the pressure changes by +2.74 and −2.52 GPa, which is a bulk modulus of 132 GPa. Each 1% of volume changes a by 0.34% and c by 0.32%.", "The r²SCAN+U gap changes by +68 meV when squeezed and by −67 meV when stretched, so dE/d ln V is −3.35 eV and dE/dP is 25.5 meV per GPa.", "The gap stays direct, so the least direct gap has nearly the same slope.", "The integral of the spin density's size, which is 0.26 μB per atom, changes by −0.11% when squeezed and by +0.11% when stretched, so d ln m/d ln V is 0.05."]}, "run_times": {"this_property": ["r²SCAN+U relaxation in a fixed cell, 7 runs (24 atoms, 120 k-points, spin-polarised): from 18 s (1 step) to 31 s (4 steps) on 16 vCPUs (AMD EPYC), summing to 3.0 min.", "r²SCAN+U single point with band energies, 3 runs (24 atoms, 120 k-points, bands at 60 k-points, spin-polarised): 20 to 23 s each on 16 vCPUs (AMD EPYC), summing to 65 s.", "Together these used 65 vCPU-minutes."]}}